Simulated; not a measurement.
{"formula": "SnCl2", "space_group": "Pnma", "property": "an insulator's quasiparticle gap, as photoemission measures it", "method": {"name": "G₀W₀, starting from the crystal as relaxed in r²SCAN+rVV10", "program": "dft", "settings": {"start": "PBE"}, "as_run": ["G₀W₀ from PBE, by the DFT code, on the structure that r²SCAN+rVV10 relaxed in the DFT code, with the screening's full dependence on frequency and without spin–orbit coupling or phonons."], "by_quantity": ["band gap, least direct gap: G₀W₀ from PBE"], "in_general": "One step of many-body perturbation theory corrects a starting functional's band edges for screened exchange and correlation. Excitons, phonons and spin–orbit coupling, which usually lower absorption edges, are left out. Started from r²SCAN it averaged 0.1 eV above 24 simple solids' measured gaps, and started from HSE06 0.3, scattering by 0.2. From r²SCAN, shallow filled d levels left gaps too narrow, by 1.4 eV in CuCl and 0.5 in ZnO, probably partly because our basis is incomplete. The DFT code calculates the quasiparticle levels. Our own scripts extrapolate them in plane waves and k-points, interpolate the corrections onto the crystal's denser bands, and for heavy atoms may estimate spin–orbit coupling from its effect in r²SCAN.", "caveats": ["One step of GW depends on its start. From PBE it usually leaves gaps too narrow, most with shallow filled d levels, or where it more than doubles PBE's gap."]}, "notes": ["G₀W₀ from PBE, by the DFT code, on the structure that r²SCAN+rVV10 relaxed in the DFT code, with the screening's full dependence on frequency and without spin–orbit coupling or phonons."], "values": {"band_gap_by_G₀W₀_from_PBE_in_eV": 4.53, "least_direct_gap_by_G₀W₀_from_PBE_in_eV": 4.76, "excess_of_the_least_direct_gap_over_the_band_gap_by_G₀W₀_from_PBE_in_eV": 0.23}, "structure": {"cell": {"a": 7.827, "b": 4.316, "c": 9.304}, "sites": [["Sn", "4c", 0.2305, 0.25, 0.0708], ["Cl", "4c", 0.0226, 0.25, 0.8479], ["Cl", "4c", 0.143, 0.25, 0.4223]], "relaxed_in": "r²SCAN+rVV10", "starting_structure": "a measured one from the Crystallography Open Database"}, "notes_on_the_results": {"notes": ["Band gap by G₀W₀: 4.53 eV, indirect, from a point near k = (0, 0.33, 0) to the zone-boundary point k = (0.5, 0, 0.5). The least direct gap is 4.76 eV, at a point near k = (0.43, 0, 0.22). Here k is in the reciprocal axes of the conventional cell.", "In PBE, G₀W₀'s two edge states lie 3.06 eV apart. With bare exact exchange in place of PBE's exchange and correlation they would lie 9.5 eV apart, so screening takes back 5.0 eV. The quasiparticles' weights Z are 0.77 at the top and 0.80 at the bottom.", "Convergence: 20 k-points, with the screening and the empty bands cut off at 100 eV, give an unconverged 4.24 eV. Extrapolating the mesh, from 8 and 20 points, changes that by 0.00 eV. Extrapolating the basis, by runs with harder PAW files and cutoffs of up to 260 eV on a coarser mesh, and by a remainder that is fitted to higher cutoffs in small cells, changes it by +0.28 eV. The numerical error is about ±0.07 eV, mostly from the basis.", "Spin–orbit coupling narrows r²SCAN's gap by 0.06 eV."], "on_the_method": {"caveats": ["The numerical error is about ±0.07 eV, mostly from the basis."], "uncertainty_of_the_calculation": {"band gap": "0.07 eV"}}}, "run_times": {"this_calculation": ["G₀W₀@PBE quasiparticle energies with their ground state, 4 runs (12 atoms): from 26 s (2 k-points, 770 bands, 100 eV screening cutoff) to 2.9 min (2 k-points, 1,585 bands, 165 eV screening cutoff) on 4 vCPUs (AMD EPYC), summing to 6.5 min.", "G₀W₀@PBE quasiparticle energies with their ground state, 2 runs (12 atoms): 4.6 min (2 k-points, 3,064 bands, 260 eV screening cutoff) and 6.0 min (20 k-points, 770 bands, 100 eV screening cutoff) on 16 vCPUs (AMD EPYC).", "r²SCAN+rVV10 single point with band energies (12 atoms, 36 k-points, bands at 8 k-points): 4 s on 4 vCPUs (AMD EPYC).", "r²SCAN single point, 2 runs (12 atoms): 4 s (36 k-points) and 7 s (126 k-points) on 4 vCPUs (AMD EPYC).", "r²SCAN single point with band energies (12 atoms, 36 k-points, bands at 69 k-points): 5 s on 16 vCPUs (AMD EPYC).", "r²SCAN single point with band energies, 5 runs (12 atoms, 36 k-points): from 4 s (bands at 3 k-points) to 8 s (bands at 32 k-points) on 4 vCPUs (AMD EPYC), summing to 29 s.", "r²SCAN+SOC single point with band energies (12 atoms, 36 k-points, with a search for the band edges over many further k-points): 10 s on 16 vCPUs (AMD EPYC).", "Together these used 3.4 vCPU-hours."]}}